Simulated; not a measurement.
{"formula": "Sc2Hf6Zr", "space_group": "C2/m", "property": "orbital make-up of the electronic states", "method": {"name": "r²SCAN, with Löwdin's projections of the states", "program": "our DFT code", "known_error": "In our tests on 61 crystals, our DFT code and VASP agreed within 0.05 eV on a centre and 1 point on a share nine times in ten, but another choice of orbitals often changes a share by 10 to 60% of itself, and typically moves a centre by 0.1 eV, or by 0.3 for an early metal's d and 0.7 for a metal's p."}, "notes": ["Our DFT code projects the states on free atoms' orbitals, made orthogonal by Löwdin's method, and our own script averages over energy, so counts and shares are approximate.", "A shell's centre is the mean energy of the middle 80% of its filled states, over all its element's atoms, and its marks are the means around their 10% and 90% points. Its count includes its share of the bonds, so a formally empty shell has one too.", "Energies are from the Fermi level, and states are counted down to −17 eV. A shell may have gaps between its marks, so its centre is a mean and needn't be a level. Weight in a distant band can pull a mark far out, and the centre too.", "Densities of states are of both spins, and are converged to about 5%, except beside narrow peaks and in dips. Those at the Fermi level are averaged over about 0.1 eV, so beside a steep edge they take in its tail.", "The rest of the states lies in shells that aren't named, such as most elements' outer s, or in no orbital, as between the atoms. Most metals' empty p shells aren't projected on, so their neighbours' counts and shares take in part of that weight.", "The d shell of Sc is wide enough to take in part of the neighbours' states, so its weight in the filled states and at the Fermi level can be too high.", "These states are calculated without spin–orbit coupling, which would split Hf 5d."], "structure": {"cell": {"a": 15.4, "b": 3.207, "c": 10.666, "beta": 128.52}, "sites": [["Sc", "4i", 0.2941, 0, 0.921], ["Hf", "4i", 0.033, 0, 0.7358], ["Hf", "4i", 0.3301, 0, 0.6614], ["Hf", "4i", 0.3715, 0, 0.4108], ["Zr", "2a", 0, 0, 0]], "relaxed_in": "r²SCAN", "starting_structure": "a calculated one from the Alexandria database"}, "values": {"filled_shells": {"Sc 3d": {"electrons_per_atom": 1.8, "centre_eV": -1.07, "lower_mark_eV": -2.6, "upper_mark_eV": -0.2}, "Hf 5d": {"electrons_per_atom": 3.0, "centre_eV": -1.5, "lower_mark_eV": -3.1, "upper_mark_eV": -0.3}, "Zr 4d": {"electrons_per_atom": 3.1, "centre_eV": -1.26, "lower_mark_eV": -2.7, "upper_mark_eV": -0.3}}, "states_at_the_fermi_level_per_eV_per_atom": 0.82, "mean_states_per_eV_per_atom_in_ranges_from_the_fermi_level": {"−1.5 to 0 eV": 1.17, "−0.3 to 0 eV": 1.21, "0 to 0.3 eV": 0.88, "0 to 1.5 eV": 1.21}, "shares_at_the_fermi_level_percent": {"Hf 5d": 54, "Sc 3d": 20, "Zr 4d": 13, "the rest": 14}, "states_at_the_fermi_level_per_eV_per_atom_of_its_element": {"Sc 3d": 0.73, "Hf 5d": 0.66, "Zr 4d": 0.95}}, "ground_state": {"method": "r²SCAN", "program": "our DFT code", "energy_above_hull_meV_per_atom": 40, "magnetic_order": "none"}, "notes_on_the_results": {"notes": ["Within 1.5 eV of the Fermi level the density of states, per eV and atom and averaged over about 0.1 eV, is highest (1.48) at −0.25 eV. Within 1.5 eV of the Fermi level it is lowest (0.82) at the Fermi level."]}, "run_times": {"this_property": ["Our DFT code, r²SCAN single point with density of states (9 atoms, 12×12×12 k-mesh, 21×21×21 k-mesh for the density of states): 7.8 min on 16 vCPUs (Intel Xeon)."]}}